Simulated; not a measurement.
{"material": "amorphous Mg₀.₅P₀.₅O₁.₀₇N₀.₄₆ on GaN", "family": "amorphous insulators on GaN and silicon carbide", "design": {"channel": "GaN", "host": "P", "guest": "Mg", "share": 0.5, "nitrogen": 0.3}, "what": "one periodic stack of amorphous Mg₀.₅P₀.₅O₁.₀₇N₀.₄₆ and GaN(0001), with two interfaces", "formula": "Ga120Mg26H18N146O61P26", "method": "Quenched from the melt with the learned potential PET-MAD, and partly relaxed in r²SCAN with the channel's inner planes held. The barriers use this stack's line-up, HSE06 edges for the channel, and dielectric-dependent PBE0 edges for the vibrating glass. The channel is two mirrored halves, whose backs are capped with hydrogen and face each other across a gap.", "check_against_measurements": {"summary": "Barriers for holes were compared with 18 photoemission values from three groups, mostly of simple oxides on GaN. A change of insulator within one group's values was 0.63 eV off, against 1.03 eV for predicting no change, but among the metal oxides alone it was hardly better than predicting no change. Barriers for electrons failed the same check (1.6 eV off, no better than no change), and oxynitrides, the interface's own dipole and the other properties are unchecked.", "properties": {"barrier for holes": {"bar": "missed, with an error in a change of 0.63 eV, where 0.5 was allowed and predicting no change gives 1.03", "least_change_taken_as_resolved": "0.65 eV"}}, "failed": {"barrier for electrons": "an error in a change of 1.63 eV, against a bar of 0.50 and 1.60 for predicting no change"}}, "known_limit": "Against 12 measured cases on GaN and SiC, ten of this method's conduction edges were within about 0.8 eV, as often high as low. MgO's was about 3 eV too low, and that of an oxide of Al and Ti 1.5 eV too high. So a change in the barrier for electrons between insulators was no better than predicting none.", "caveats": ["By our own rule, a cell is partly crystallised if its cations' strongest Bragg peak is over half a perfect crystal's. Glassy ones have 0.15 to 0.4 of it, and some lie between.", "The hybrid's gaps of these glasses can miss those of real films by about 2 eV either way. Silica's is 9.9 eV against a measured 8.9 (Afanas'ev and Stesmans, 2000), and MgO's barriers on GaN are 2.3 eV for holes and 0.1 for electrons, against a measured 1.2 and 2.8 (Supardan and colleagues, 2019)."], "why_null": "On GaN, this method put the conduction edge about 3 eV too low for MgO, and 1.5 eV too high for an oxide of Al and Ti, so it gives no barrier for electrons for insulators like those.", "against_photoemission": "This very pair wasn't compared. In the check's MgO on GaN, the insulator's conduction edge over the channel's valence edge is 2.91 eV below one group's measured value, and the barrier for holes is 1.12 eV above one group's measured value. Nitrogen moves the valence edge, and this design may miss by another amount.", "quench_ps": 13.8, "partly_crystallised": false, "strongest_bragg_peak_of_the_cations": 0.19, "barriers_ev": {"electrons": null, "holes": 0.261}, "r2scan_gap_at_one_k_point_ev": 0.35, "largest_force_left_ev_angstrom": 0.047, "structure_from_learned_potential": {"lattice_angstrom": [[9.567, 5.524, 0.0], [-9.567, 5.524, 0.0], [0.0, 0.0, 48.632]], "sites_fractional": [["Ga", 0.0002, 0.4952, 0.5769], ["Ga", 0.1739, 0.8285, 0.5761], ["Ga", 0.0173, 0.0039, 0.5806], ["Ga", 0.1762, 0.3324, 0.5786], ["Ga", 0.3344, 0.6649, 0.5745], ["Ga", 0.3391, 0.1659, 0.5768], ["Ga", 0.5036, 0.5027, 0.5755], ["Ga", 0.6651, 0.8308, 0.5809], ["Ga", 0.5057, 0.0022, 0.5736], ["Ga", 0.6706, 0.3366, 0.5768], ["Ga", 0.84, 0.6716, 0.5783], ["Ga", 0.8387, 0.1665, 0.5717], ["N", 0.1665, 0.6617, 0.5629], ["N", 0.3351, 0.9977, 0.5634], ["N", 0.1744, 0.1676, 0.5638], ["N", 0.3362, 0.4995, 0.5627], ["N", 0.5041, 0.8344, 0.5632], ["N", 0.5025, 0.3351, 0.5635], ["N", 0.6734, 0.6712, 0.5645], ["N", 0.8392, 0.9965, 0.5674], ["N", 0.6742, 0.1702, 0.5623], ["N", 0.8362, 0.503, 0.564], ["N", 0.0081, 0.8342, 0.5648], ["N", 0.0071, 0.3312, 0.5636], ["Ga", 0.1664, 0.6661, 0.523], ["Ga", 0.3325, 0.9998, 0.523], ["Ga", 0.1674, 0.1668, 0.524], ["Ga", 0.3333, 0.4991, 0.5231], ["Ga", 0.5011, 0.8331, 0.5232], ["Ga", 0.5, 0.3336, 0.5234], ["Ga", 0.668, 0.6676, 0.5241], ["Ga", 0.834, 0.9972, 0.5244], ["Ga", 0.6674, 0.168, 0.5223], ["Ga", 0.8335, 0.5009, 0.5239], ["Ga", 0.0007, 0.8334, 0.5242], ["Ga", 0.0026, 0.3345, 0.5231], ["N", 0.0, 0.5, 0.5104], ["N", 0.1667, 0.8333, 0.5104], ["N", 0.0, 0.0, 0.5104], ["N", 0.1667, 0.3333, 0.5104], ["N", 0.3333, 0.6667, 0.5104], ["N", 0.3333, 0.1667, 0.5104], ["N", 0.5, 0.5, 0.5104], ["N", 0.6667, 0.8333, 0.5104], ["N", 0.5, 0.0, 0.5104], ["N", 0.6667, 0.3333, 0.5104], ["N", 0.8333, 0.6667, 0.5104], ["N", 0.8333, 0.1667, 0.5104], ["Ga", 0.0, 0.5, 0.4701], ["Ga", 0.1667, 0.8333, 0.4701], ["Ga", 0.0, 0.0, 0.4701], ["Ga", 0.1667, 0.3333, 0.4701], ["Ga", 0.3333, 0.6667, 0.4701], ["Ga", 0.3333, 0.1667, 0.4701], ["Ga", 0.5, 0.5, 0.4701], ["Ga", 0.6667, 0.8333, 0.4701], ["Ga", 0.5, 0.0, 0.4701], ["Ga", 0.6667, 0.3333, 0.4701], ["Ga", 0.8333, 0.6667, 0.4701], ["Ga", 0.8333, 0.1667, 0.4701], ["N", 0.1667, 0.6667, 0.457], ["N", 0.3333, 1.0, 0.457], ["N", 0.1667, 0.1667, 0.457], ["N", 0.3333, 0.5, 0.457], ["N", 0.5, 0.8333, 0.457], ["N", 0.5, 0.3333, 0.457], ["N", 0.6667, 0.6667, 0.457], ["N", 0.8333, 1.0, 0.457], ["N", 0.6667, 0.1667, 0.457], ["N", 0.8333, 0.5, 0.457], ["N", 0.0, 0.8333, 0.457], ["N", 1.0, 0.3333, 0.457], ["Ga", 0.1667, 0.6667, 0.4167], ["Ga", 0.3333, 1.0, 0.4167], ["Ga", 0.1667, 0.1667, 0.4167], ["Ga", 0.3333, 0.5, 0.4167], ["Ga", 0.5, 0.8333, 0.4167], ["Ga", 0.5, 0.3333, 0.4167], ["Ga", 0.6667, 0.6667, 0.4167], ["Ga", 0.8333, 1.0, 0.4167], ["Ga", 0.6667, 0.1667, 0.4167], ["Ga", 0.8333, 0.5, 0.4167], ["Ga", 0.0, 0.8333, 0.4167], ["Ga", 1.0, 0.3333, 0.4167], ["N", 0.0, 0.5, 0.4036], ["N", 0.1667, 0.8333, 0.4036], ["N", 0.0, 0.0, 0.4036], ["N", 0.1667, 0.3333, 0.4036], ["N", 0.3333, 0.6667, 0.4036], ["N", 0.3333, 0.1667, 0.4036], ["N", 0.5, 0.5, 0.4036], ["N", 0.6667, 0.8333, 0.4036], ["N", 0.5, 0.0, 0.4036], ["N", 0.6667, 0.3333, 0.4036], ["N", 0.8333, 0.6667, 0.4036], ["N", 0.8333, 0.1667, 0.4036], ["Ga", 0.0, 0.5, 0.3633], ["Ga", 0.1667, 0.8333, 0.3633], ["Ga", 0.0, 0.0, 0.3633], ["Ga", 0.1667, 0.3333, 0.3633], ["Ga", 0.3333, 0.6667, 0.3633], ["Ga", 0.3333, 0.1667, 0.3633], ["Ga", 0.5, 0.5, 0.3633], ["Ga", 0.6667, 0.8333, 0.3633], ["Ga", 0.5, 0.0, 0.3633], ["Ga", 0.6667, 0.3333, 0.3633], ["Ga", 0.8333, 0.6667, 0.3633], ["Ga", 0.8333, 0.1667, 0.3633], ["N", 0.1667, 0.6667, 0.3502], ["N", 0.3333, 1.0, 0.3502], ["N", 0.1667, 0.1667, 0.3502], ["N", 0.3333, 0.5, 0.3502], ["N", 0.5, 0.8333, 0.3502], ["N", 0.5, 0.3333, 0.3502], ["N", 0.6667, 0.6667, 0.3502], ["N", 0.8333, 1.0, 0.3502], ["N", 0.6667, 0.1667, 0.3502], ["N", 0.8333, 0.5, 0.3502], ["N", 0.0, 0.8333, 0.3502], ["N", 1.0, 0.3333, 0.3502], ["H", 0.3333, 1.0, 0.3292], ["H", 0.1667, 0.1667, 0.3292], ["H", 0.3333, 0.5, 0.3292], ["H", 0.5, 0.8333, 0.3292], ["H", 0.6667, 0.6667, 0.3292], ["H", 0.6667, 0.1667, 0.3292], ["H", 0.8333, 0.5, 0.3292], ["H", 0.0, 0.8333, 0.3292], ["H", 1.0, 0.3333, 0.3292], ["Ga", 0.0001, 0.4965, 0.0033], ["Ga", 0.1741, 0.8393, 0.0002], ["Ga", 0.9923, 0.9891, 0.0011], ["Ga", 0.1668, 0.3331, 0.0025], ["Ga", 0.3271, 0.6598, 0.9979], ["Ga", 0.3306, 0.1645, 0.0026], ["Ga", 0.5, 0.5012, 0.0005], ["Ga", 0.6678, 0.8262, 0.9991], ["Ga", 0.5106, 0.0001, 0.0004], ["Ga", 0.6622, 0.3246, 0.0015], ["Ga", 0.8322, 0.6583, 0.0029], ["Ga", 0.8404, 0.1656, 0.9974], ["N", 0.1676, 0.67, 0.0127], ["N", 0.3417, 0.0017, 0.0128], ["N", 0.1609, 0.1608, 0.0128], ["N", 0.3329, 0.5006, 0.014], ["N", 0.4974, 0.8264, 0.011], ["N", 0.4985, 0.3313, 0.0133], ["N", 0.6664, 0.6624, 0.0149], ["N", 0.8301, 0.9965, 0.0133], ["N", 0.6739, 0.1655, 0.0133], ["N", 0.8298, 0.4897, 0.0138], ["N", 0.0056, 0.8302, 0.0139], ["N", 0.999, 0.33, 0.0145], ["Ga", 0.168, 0.6679, 0.0535], ["Ga", 0.3348, 0.9999, 0.0537], ["Ga", 0.1651, 0.1658, 0.0537], ["Ga", 0.3338, 0.5009, 0.0537], ["Ga", 0.4999, 0.8316, 0.0526], ["Ga", 0.5004, 0.3342, 0.0538], ["Ga", 0.6662, 0.6666, 0.0541], ["Ga", 0.8323, 0.9998, 0.0531], ["Ga", 0.6686, 0.1666, 0.0534], ["Ga", 0.8326, 0.4986, 0.0542], ["Ga", 0.0012, 0.8333, 0.0539], ["Ga", 0.9988, 0.3316, 0.054], ["N", 0.0, 0.5, 0.0666], ["N", 0.1667, 0.8333, 0.0666], ["N", 0.0, 0.0, 0.0666], ["N", 0.1667, 0.3333, 0.0666], ["N", 0.3333, 0.6667, 0.0666], ["N", 0.3333, 0.1667, 0.0666], ["N", 0.5, 0.5, 0.0666], ["N", 0.6667, 0.8333, 0.0666], ["N", 0.5, 0.0, 0.0666], ["N", 0.6667, 0.3333, 0.0666], ["N", 0.8333, 0.6667, 0.0666], ["N", 0.8333, 0.1667, 0.0666], ["Ga", 0.0, 0.5, 0.1068], ["Ga", 0.1667, 0.8333, 0.1068], ["Ga", 0.0, 0.0, 0.1068], ["Ga", 0.1667, 0.3333, 0.1068], ["Ga", 0.3333, 0.6667, 0.1068], ["Ga", 0.3333, 0.1667, 0.1068], ["Ga", 0.5, 0.5, 0.1068], ["Ga", 0.6667, 0.8333, 0.1068], ["Ga", 0.5, 0.0, 0.1068], ["Ga", 0.6667, 0.3333, 0.1068], ["Ga", 0.8333, 0.6667, 0.1068], ["Ga", 0.8333, 0.1667, 0.1068], ["N", 0.1667, 0.6667, 0.12], ["N", 0.3333, 1.0, 0.12], ["N", 0.1667, 0.1667, 0.12], ["N", 0.3333, 0.5, 0.12], ["N", 0.5, 0.8333, 0.12], ["N", 0.5, 0.3333, 0.12], ["N", 0.6667, 0.6667, 0.12], ["N", 0.8333, 1.0, 0.12], ["N", 0.6667, 0.1667, 0.12], ["N", 0.8333, 0.5, 0.12], ["N", 0.0, 0.8333, 0.12], ["N", 1.0, 0.3333, 0.12], ["Ga", 0.1667, 0.6667, 0.1602], ["Ga", 0.3333, 1.0, 0.1602], ["Ga", 0.1667, 0.1667, 0.1602], ["Ga", 0.3333, 0.5, 0.1602], ["Ga", 0.5, 0.8333, 0.1602], ["Ga", 0.5, 0.3333, 0.1602], ["Ga", 0.6667, 0.6667, 0.1602], ["Ga", 0.8333, 1.0, 0.1602], ["Ga", 0.6667, 0.1667, 0.1602], ["Ga", 0.8333, 0.5, 0.1602], ["Ga", 0.0, 0.8333, 0.1602], ["Ga", 1.0, 0.3333, 0.1602], ["N", 0.0, 0.5, 0.1734], ["N", 0.1667, 0.8333, 0.1734], ["N", 0.0, 0.0, 0.1734], ["N", 0.1667, 0.3333, 0.1734], ["N", 0.3333, 0.6667, 0.1734], ["N", 0.3333, 0.1667, 0.1734], ["N", 0.5, 0.5, 0.1734], ["N", 0.6667, 0.8333, 0.1734], ["N", 0.5, 0.0, 0.1734], ["N", 0.6667, 0.3333, 0.1734], ["N", 0.8333, 0.6667, 0.1734], ["N", 0.8333, 0.1667, 0.1734], ["Ga", 0.0, 0.5, 0.2136], ["Ga", 0.1667, 0.8333, 0.2136], ["Ga", 0.0, 0.0, 0.2136], ["Ga", 0.1667, 0.3333, 0.2136], ["Ga", 0.3333, 0.6667, 0.2136], ["Ga", 0.3333, 0.1667, 0.2136], ["Ga", 0.5, 0.5, 0.2136], ["Ga", 0.6667, 0.8333, 0.2136], ["Ga", 0.5, 0.0, 0.2136], ["Ga", 0.6667, 0.3333, 0.2136], ["Ga", 0.8333, 0.6667, 0.2136], ["Ga", 0.8333, 0.1667, 0.2136], ["N", 0.1667, 0.6667, 0.2268], ["N", 0.3333, 1.0, 0.2268], ["N", 0.1667, 0.1667, 0.2268], ["N", 0.3333, 0.5, 0.2268], ["N", 0.5, 0.8333, 0.2268], ["N", 0.5, 0.3333, 0.2268], ["N", 0.6667, 0.6667, 0.2268], ["N", 0.8333, 1.0, 0.2268], ["N", 0.6667, 0.1667, 0.2268], ["N", 0.8333, 0.5, 0.2268], ["N", 0.0, 0.8333, 0.2268], ["N", 1.0, 0.3333, 0.2268], ["H", 0.3333, 1.0, 0.2478], ["H", 0.1667, 0.1667, 0.2478], ["H", 0.3333, 0.5, 0.2478], ["H", 0.5, 0.8333, 0.2478], ["H", 0.6667, 0.6667, 0.2478], ["H", 0.6667, 0.1667, 0.2478], ["H", 0.8333, 0.5, 0.2478], ["H", 0.0, 0.8333, 0.2478], ["H", 1.0, 0.3333, 0.2478], ["P", 0.5835, 0.1465, 0.9434], ["Mg", 0.1105, 0.4295, 0.6344], ["O", 0.1987, 0.998, 0.7913], ["P", 0.3902, 0.2355, 0.6964], ["N", 0.3437, 0.6236, 0.7194], ["N", 0.3322, 0.6546, 0.6139], ["Mg", 0.3258, 0.0504, 0.755], ["P", 0.1401, 0.9841, 0.6914], ["N", 0.0144, 0.9768, 0.717], ["O", 0.4791, 0.4904, 0.9634], ["N", 0.9874, 0.651, 0.7751], ["N", 0.1161, 0.105, 0.6759], ["O", 0.7781, 0.7993, 0.673], ["P", 0.5619, 0.0121, 0.7952], ["Mg", 0.9992, 0.8458, 0.7897], ["O", 0.1556, 0.3609, 0.9651], ["Mg", 0.2433, 0.4026, 0.7243], ["P", 0.1484, 0.4832, 0.9516], ["N", 0.6842, 0.8012, 0.9607], ["O", 0.834, 0.7906, 0.9229], ["O", 0.0659, 0.2399, 0.7171], ["Mg", 0.487, 0.6501, 0.9439], ["P", 0.1291, 0.7128, 0.7584], ["O", 0.4607, 0.6242, 0.6565], ["N", 0.2892, 0.6313, 0.9579], ["O", 0.8689, 0.7093, 0.7244], ["N", 0.5102, 0.4611, 0.8605], ["O", 0.0894, 0.7117, 0.9147], ["O", 0.1044, 0.0093, 0.8581], ["O", 0.6852, 0.0212, 0.7807], ["O", 0.3794, 0.1633, 0.6152], ["N", 0.9467, 0.7577, 0.8754], ["P", 0.5242, 0.1763, 0.6244], ["N", 0.617, 0.8029, 0.6192], ["Mg", 0.9337, 0.5879, 0.9408], ["O", 0.2987, 0.3012, 0.8297], ["Mg", 0.836, 0.4927, 0.629], ["O", 0.1715, 0.612, 0.6547], ["O", 0.6033, 0.8863, 0.6814], ["N", 0.2944, 0.0718, 0.7068], ["Mg", 0.3007, 0.9079, 0.8118], ["N", 0.7403, 0.8568, 0.7221], ["Mg", 0.4737, 0.3355, 0.9462], ["O", 0.9832, 0.4691, 0.6135], ["P", 0.7389, 0.8938, 0.6899], ["O", 0.1904, 0.7902, 0.6169], ["N", 0.2262, 0.6572, 0.7644], ["P", 0.2858, 0.0372, 0.9425], ["Mg", 0.6854, 0.3488, 0.8943], ["O", 0.0969, 0.4388, 0.9223], ["O", 0.5465, 0.3966, 0.9089], ["N", 0.4887, 0.715, 0.7728], ["O", 0.8613, 0.5229, 0.9025], ["O", 0.1879, 0.327, 0.6155], ["P", 0.5376, 0.1998, 0.8361], ["O", 0.4742, 0.575, 0.9034], ["O", 0.503, 0.9125, 0.82], ["Mg", 0.2246, 0.1088, 0.824], ["Mg", 0.841, 0.0002, 0.9423], ["Mg", 0.5408, 0.3968, 0.7376], ["O", 0.6187, 0.2344, 0.8623], ["O", 0.7651, 0.529, 0.6638], ["Mg", 0.8936, 0.6895, 0.6857], ["O", 0.3097, 0.1573, 0.9635], ["N", 0.8597, 0.0639, 0.6874], ["P", 0.8165, 0.7768, 0.9537], ["P", 0.499, 0.7217, 0.8873], ["O", 0.949, 0.928, 0.9643], ["Mg", 0.2167, 0.1918, 0.638], ["Mg", 0.6981, 0.6513, 0.6427], ["P", 0.8612, 0.1908, 0.6657], ["O", 0.364, 0.3307, 0.7167], ["N", 0.0646, 0.5942, 0.8676], ["N", 0.6537, 0.3208, 0.6152], ["Mg", 0.4209, 0.699, 0.8221], ["N", 0.4812, 0.5477, 0.8117], ["P", 0.019, 0.8508, 0.8484], ["O", 0.5734, 0.0301, 0.9625], ["Mg", 0.2844, 0.7745, 0.9288], ["P", 0.9213, 0.4933, 0.7888], ["P", 0.4512, 0.4156, 0.8301], ["P", 0.45, 0.4273, 0.89], ["Mg", 0.6631, 0.3235, 0.6736], ["O", 0.5193, 0.0411, 0.6108], ["N", 0.0858, 0.8446, 0.6754], ["O", 0.9543, 0.5297, 0.8209], ["O", 0.8676, 0.1658, 0.9604], ["P", 0.6019, 0.3012, 0.7898], ["O", 0.41, 0.6796, 0.8624], ["O", 0.2229, 0.6577, 0.8223], ["N", 0.5464, 0.3382, 0.8198], ["O", 0.859, 0.6813, 0.6168], ["N", 0.4357, 0.0897, 0.9284], ["P", 0.4735, 0.5575, 0.7781], ["O", 0.016, 0.2865, 0.6615], ["O", 0.3838, 0.8381, 0.6524], ["Mg", 0.6827, 0.868, 0.7613], ["O", 0.6531, 0.8125, 0.8825], ["O", 0.4304, 0.9713, 0.7778], ["P", 0.4776, 0.6579, 0.6258], ["N", 0.3201, 0.4743, 0.7636], ["O", 0.7559, 0.4362, 0.7872], ["O", 0.1666, 0.8459, 0.7442], ["O", 0.873, 0.8652, 0.7634], ["O", 0.1804, 0.0216, 0.9215], ["O", 0.917, 0.8472, 0.8268], ["O", 0.7817, 0.1114, 0.6403], ["O", 0.6102, 0.2779, 0.9624], ["P", 0.0967, 0.6455, 0.8369], ["O", 0.546, 0.2879, 0.7052], ["P", 0.0195, 0.1135, 0.6993], ["Mg", 0.1338, 0.1262, 0.8951], ["O", 0.9592, 0.3941, 0.778], ["O", 0.4995, 0.5368, 0.6137], ["Mg", 0.5866, 0.964, 0.6422], ["O", 0.3003, 0.3161, 0.8962], ["N", 0.1174, 0.8009, 0.8333], ["O", 0.2382, 0.8966, 0.9592], ["O", 0.3836, 0.2721, 0.6667], ["O", 0.0819, 0.011, 0.6153], ["N", 0.5069, 0.2492, 0.7651], ["Mg", 0.0486, 0.844, 0.6339], ["Mg", 0.9254, 0.248, 0.923], ["Mg", 0.4028, 0.7199, 0.6838], ["N", 0.8298, 0.6496, 0.9648], ["O", 0.9393, 0.0838, 0.9067], ["P", 0.9932, 0.6499, 0.8884], ["O", 0.4488, 0.7745, 0.9118], ["N", 0.6159, 0.1756, 0.8086], ["O", 0.7036, 0.2112, 0.922], ["Mg", 0.8454, 0.8749, 0.8887], ["O", 0.5322, 0.1452, 0.6544], ["O", 0.0181, 0.4968, 0.9644], ["P", 0.3468, 0.6288, 0.7513], ["P", 0.2651, 0.7273, 0.6349], ["P", 0.8754, 0.8454, 0.7318], ["O", 0.7973, 0.2649, 0.6808], ["O", 0.5904, 0.5444, 0.7643], ["O", 0.3859, 0.0821, 0.838]]}, "structure_after_r2scan": {"lattice_angstrom": [[9.567, 5.524, 0.0], [-9.567, 5.524, 0.0], [0.0, 0.0, 48.632]], "sites_fractional": [["Ga", 0.9965, 0.4966, 0.5767], ["Ga", 0.1701, 0.83, 0.5764], ["Ga", 0.0132, 0.0047, 0.5804], ["Ga", 0.1729, 0.3338, 0.578], ["Ga", 0.3306, 0.6663, 0.5745], ["Ga", 0.3353, 0.1672, 0.5767], ["Ga", 0.4999, 0.5036, 0.576], ["Ga", 0.6607, 0.8313, 0.5809], ["Ga", 0.5027, 0.0043, 0.5739], ["Ga", 0.6677, 0.3382, 0.577], ["Ga", 0.8372, 0.6727, 0.5784], ["Ga", 0.8361, 0.1682, 0.5731], ["N", 0.1634, 0.6635, 0.5628], ["N", 0.332, 0.999, 0.5633], ["N", 0.1713, 0.1685, 0.5635], ["N", 0.3342, 0.5018, 0.5626], ["N", 0.5007, 0.8363, 0.5632], ["N", 0.4993, 0.3365, 0.5634], ["N", 0.6701, 0.6715, 0.5646], ["N", 0.8356, 0.9976, 0.5672], ["N", 0.6721, 0.1716, 0.5625], ["N", 0.8329, 0.5041, 0.5638], ["N", 0.0052, 0.8352, 0.5646], ["N", 0.0036, 0.3322, 0.5635], ["Ga", 0.166, 0.6663, 0.5231], ["Ga", 0.3321, 0.9998, 0.5233], ["Ga", 0.1672, 0.1669, 0.524], ["Ga", 0.3332, 0.4994, 0.5233], ["Ga", 0.5008, 0.8335, 0.5235], ["Ga", 0.4996, 0.334, 0.5236], ["Ga", 0.6676, 0.6676, 0.5244], ["Ga", 0.8336, 0.9978, 0.5248], ["Ga", 0.6675, 0.1682, 0.5227], ["Ga", 0.8331, 0.5011, 0.524], ["Ga", 0.0004, 0.8334, 0.5244], ["Ga", 0.0018, 0.3341, 0.5234], ["N", 0.0, 0.5, 0.5104], ["N", 0.1667, 0.8333, 0.5104], ["N", 0.0, 0.0, 0.5104], ["N", 0.1667, 0.3333, 0.5104], ["N", 0.3333, 0.6667, 0.5104], ["N", 0.3333, 0.1667, 0.5104], ["N", 0.5, 0.5, 0.5104], ["N", 0.6667, 0.8333, 0.5104], ["N", 0.5, 0.0, 0.5104], ["N", 0.6667, 0.3333, 0.5104], ["N", 0.8333, 0.6667, 0.5104], ["N", 0.8333, 0.1667, 0.5104], ["Ga", 0.0, 0.5, 0.4701], ["Ga", 0.1667, 0.8333, 0.4701], ["Ga", 0.0, 0.0, 0.4701], ["Ga", 0.1667, 0.3333, 0.4701], ["Ga", 0.3333, 0.6667, 0.4701], ["Ga", 0.3333, 0.1667, 0.4701], ["Ga", 0.5, 0.5, 0.4701], ["Ga", 0.6667, 0.8333, 0.4701], ["Ga", 0.5, 0.0, 0.4701], ["Ga", 0.6667, 0.3333, 0.4701], ["Ga", 0.8333, 0.6667, 0.4701], ["Ga", 0.8333, 0.1667, 0.4701], ["N", 0.1667, 0.6667, 0.457], ["N", 0.3333, 1.0, 0.457], ["N", 0.1667, 0.1667, 0.457], ["N", 0.3333, 0.5, 0.457], ["N", 0.5, 0.8333, 0.457], ["N", 0.5, 0.3333, 0.457], ["N", 0.6667, 0.6667, 0.457], ["N", 0.8333, 1.0, 0.457], ["N", 0.6667, 0.1667, 0.457], ["N", 0.8333, 0.5, 0.457], ["N", 0.0, 0.8333, 0.457], ["N", 1.0, 0.3333, 0.457], ["Ga", 0.1667, 0.6667, 0.4167], ["Ga", 0.3333, 1.0, 0.4167], ["Ga", 0.1667, 0.1667, 0.4167], ["Ga", 0.3333, 0.5, 0.4167], ["Ga", 0.5, 0.8333, 0.4167], ["Ga", 0.5, 0.3333, 0.4167], ["Ga", 0.6667, 0.6667, 0.4167], ["Ga", 0.8333, 1.0, 0.4167], ["Ga", 0.6667, 0.1667, 0.4167], ["Ga", 0.8333, 0.5, 0.4167], ["Ga", 0.0, 0.8333, 0.4167], ["Ga", 1.0, 0.3333, 0.4167], ["N", 0.0, 0.5, 0.4036], ["N", 0.1667, 0.8333, 0.4036], ["N", 0.0, 0.0, 0.4036], ["N", 0.1667, 0.3333, 0.4036], ["N", 0.3333, 0.6667, 0.4036], ["N", 0.3333, 0.1667, 0.4036], ["N", 0.5, 0.5, 0.4036], ["N", 0.6667, 0.8333, 0.4036], ["N", 0.5, 0.0, 0.4036], ["N", 0.6667, 0.3333, 0.4036], ["N", 0.8333, 0.6667, 0.4036], ["N", 0.8333, 0.1667, 0.4036], ["Ga", 0.0, 0.5, 0.3633], ["Ga", 0.1667, 0.8333, 0.3633], ["Ga", 0.0, 0.0, 0.3633], ["Ga", 0.1667, 0.3333, 0.3633], ["Ga", 0.3333, 0.6667, 0.3633], ["Ga", 0.3333, 0.1667, 0.3633], ["Ga", 0.5, 0.5, 0.3633], ["Ga", 0.6667, 0.8333, 0.3633], ["Ga", 0.5, 0.0, 0.3633], ["Ga", 0.6667, 0.3333, 0.3633], ["Ga", 0.8333, 0.6667, 0.3633], ["Ga", 0.8333, 0.1667, 0.3633], ["N", 0.1667, 0.6667, 0.3502], ["N", 0.3333, 1.0, 0.3502], ["N", 0.1667, 0.1667, 0.3502], ["N", 0.3333, 0.5, 0.3502], ["N", 0.5, 0.8333, 0.3502], ["N", 0.5, 0.3333, 0.3502], ["N", 0.6667, 0.6667, 0.3502], ["N", 0.8333, 1.0, 0.3502], ["N", 0.6667, 0.1667, 0.3502], ["N", 0.8333, 0.5, 0.3502], ["N", 0.0, 0.8333, 0.3502], ["N", 1.0, 0.3333, 0.3502], ["H", 0.3333, 1.0, 0.3292], ["H", 0.1667, 0.1667, 0.3292], ["H", 0.3333, 0.5, 0.3292], ["H", 0.5, 0.8333, 0.3292], ["H", 0.6667, 0.6667, 0.3292], ["H", 0.6667, 0.1667, 0.3292], ["H", 0.8333, 0.5, 0.3292], ["H", 0.0, 0.8333, 0.3292], ["H", 1.0, 0.3333, 0.3292], ["Ga", 0.9976, 0.4976, 0.0031], ["Ga", 0.1726, 0.8411, 0.9994], ["Ga", 0.9904, 0.9907, 0.0007], ["Ga", 0.165, 0.3345, 0.002], ["Ga", 0.3242, 0.6606, 0.9974], ["Ga", 0.3287, 0.1662, 0.0023], ["Ga", 0.4982, 0.5026, 0.9998], ["Ga", 0.6658, 0.8277, 0.9988], ["Ga", 0.5086, 0.0027, 0.9995], ["Ga", 0.66, 0.3266, 0.0009], ["Ga", 0.8302, 0.6602, 0.0022], ["Ga", 0.8383, 0.1668, 0.997], ["N", 0.1654, 0.6714, 0.0126], ["N", 0.3398, 0.0031, 0.0127], ["N", 0.1589, 0.1625, 0.0129], ["N", 0.3311, 0.5018, 0.0139], ["N", 0.4952, 0.8288, 0.0108], ["N", 0.4966, 0.3327, 0.0133], ["N", 0.6648, 0.6636, 0.0148], ["N", 0.8287, 0.9983, 0.0133], ["N", 0.6717, 0.1671, 0.013], ["N", 0.8279, 0.4917, 0.0137], ["N", 0.0044, 0.8318, 0.0137], ["N", 0.9972, 0.3313, 0.0143], ["Ga", 0.1677, 0.6682, 0.0532], ["Ga", 0.3346, 0.0, 0.0534], ["Ga", 0.1647, 0.166, 0.0535], ["Ga", 0.3336, 0.5011, 0.0534], ["Ga", 0.4994, 0.832, 0.0522], ["Ga", 0.5001, 0.3345, 0.0535], ["Ga", 0.6659, 0.6666, 0.0538], ["Ga", 0.8321, 0.0001, 0.053], ["Ga", 0.6685, 0.1668, 0.0531], ["Ga", 0.8322, 0.4988, 0.0539], ["Ga", 0.0012, 0.8335, 0.0536], ["Ga", 0.9986, 0.3317, 0.0538], ["N", 0.0, 0.5, 0.0666], ["N", 0.1667, 0.8333, 0.0666], ["N", 0.0, 0.0, 0.0666], ["N", 0.1667, 0.3333, 0.0666], ["N", 0.3333, 0.6667, 0.0666], ["N", 0.3333, 0.1667, 0.0666], ["N", 0.5, 0.5, 0.0666], ["N", 0.6667, 0.8333, 0.0666], ["N", 0.5, 0.0, 0.0666], ["N", 0.6667, 0.3333, 0.0666], ["N", 0.8333, 0.6667, 0.0666], ["N", 0.8333, 0.1667, 0.0666], ["Ga", 0.0, 0.5, 0.1068], ["Ga", 0.1667, 0.8333, 0.1068], ["Ga", 0.0, 0.0, 0.1068], ["Ga", 0.1667, 0.3333, 0.1068], ["Ga", 0.3333, 0.6667, 0.1068], ["Ga", 0.3333, 0.1667, 0.1068], ["Ga", 0.5, 0.5, 0.1068], ["Ga", 0.6667, 0.8333, 0.1068], ["Ga", 0.5, 0.0, 0.1068], ["Ga", 0.6667, 0.3333, 0.1068], ["Ga", 0.8333, 0.6667, 0.1068], ["Ga", 0.8333, 0.1667, 0.1068], ["N", 0.1667, 0.6667, 0.12], ["N", 0.3333, 1.0, 0.12], ["N", 0.1667, 0.1667, 0.12], ["N", 0.3333, 0.5, 0.12], ["N", 0.5, 0.8333, 0.12], ["N", 0.5, 0.3333, 0.12], ["N", 0.6667, 0.6667, 0.12], ["N", 0.8333, 1.0, 0.12], ["N", 0.6667, 0.1667, 0.12], ["N", 0.8333, 0.5, 0.12], ["N", 0.0, 0.8333, 0.12], ["N", 1.0, 0.3333, 0.12], ["Ga", 0.1667, 0.6667, 0.1602], ["Ga", 0.3333, 1.0, 0.1602], ["Ga", 0.1667, 0.1667, 0.1602], ["Ga", 0.3333, 0.5, 0.1602], ["Ga", 0.5, 0.8333, 0.1602], ["Ga", 0.5, 0.3333, 0.1602], ["Ga", 0.6667, 0.6667, 0.1602], ["Ga", 0.8333, 1.0, 0.1602], ["Ga", 0.6667, 0.1667, 0.1602], ["Ga", 0.8333, 0.5, 0.1602], ["Ga", 0.0, 0.8333, 0.1602], ["Ga", 1.0, 0.3333, 0.1602], ["N", 0.0, 0.5, 0.1734], ["N", 0.1667, 0.8333, 0.1734], ["N", 0.0, 0.0, 0.1734], ["N", 0.1667, 0.3333, 0.1734], ["N", 0.3333, 0.6667, 0.1734], ["N", 0.3333, 0.1667, 0.1734], ["N", 0.5, 0.5, 0.1734], ["N", 0.6667, 0.8333, 0.1734], ["N", 0.5, 0.0, 0.1734], ["N", 0.6667, 0.3333, 0.1734], ["N", 0.8333, 0.6667, 0.1734], ["N", 0.8333, 0.1667, 0.1734], ["Ga", 0.0, 0.5, 0.2136], ["Ga", 0.1667, 0.8333, 0.2136], ["Ga", 0.0, 0.0, 0.2136], ["Ga", 0.1667, 0.3333, 0.2136], ["Ga", 0.3333, 0.6667, 0.2136], ["Ga", 0.3333, 0.1667, 0.2136], ["Ga", 0.5, 0.5, 0.2136], ["Ga", 0.6667, 0.8333, 0.2136], ["Ga", 0.5, 0.0, 0.2136], ["Ga", 0.6667, 0.3333, 0.2136], ["Ga", 0.8333, 0.6667, 0.2136], ["Ga", 0.8333, 0.1667, 0.2136], ["N", 0.1667, 0.6667, 0.2268], ["N", 0.3333, 1.0, 0.2268], ["N", 0.1667, 0.1667, 0.2268], ["N", 0.3333, 0.5, 0.2268], ["N", 0.5, 0.8333, 0.2268], ["N", 0.5, 0.3333, 0.2268], ["N", 0.6667, 0.6667, 0.2268], ["N", 0.8333, 1.0, 0.2268], ["N", 0.6667, 0.1667, 0.2268], ["N", 0.8333, 0.5, 0.2268], ["N", 0.0, 0.8333, 0.2268], ["N", 1.0, 0.3333, 0.2268], ["H", 0.3333, 1.0, 0.2478], ["H", 0.1667, 0.1667, 0.2478], ["H", 0.3333, 0.5, 0.2478], ["H", 0.5, 0.8333, 0.2478], ["H", 0.6667, 0.6667, 0.2478], ["H", 0.6667, 0.1667, 0.2478], ["H", 0.8333, 0.5, 0.2478], ["H", 0.0, 0.8333, 0.2478], ["H", 1.0, 0.3333, 0.2478], ["P", 0.5797, 0.1568, 0.943], ["Mg", 0.108, 0.4358, 0.6337], ["O", 0.1808, 0.0121, 0.7916], ["P", 0.3771, 0.2467, 0.6962], ["N", 0.3243, 0.6324, 0.7193], ["N", 0.3232, 0.6558, 0.6137], ["Mg", 0.31, 0.0669, 0.7547], ["P", 0.1278, 0.9923, 0.6919], ["N", 0.9992, 0.9862, 0.7164], ["O", 0.4737, 0.492, 0.963], ["N", 0.9711, 0.6665, 0.7753], ["N", 0.1025, 0.1094, 0.6752], ["O", 0.7666, 0.8061, 0.6727], ["P", 0.5442, 0.0259, 0.7943], ["Mg", 0.9818, 0.8603, 0.7892], ["O", 0.1499, 0.3609, 0.9649], ["Mg", 0.2269, 0.4123, 0.7244], ["P", 0.1422, 0.4834, 0.9516], ["N", 0.6791, 0.8029, 0.9607], ["O", 0.8293, 0.7998, 0.9228], ["O", 0.051, 0.2504, 0.7154], ["Mg", 0.482, 0.6533, 0.9435], ["P", 0.1138, 0.7302, 0.7587], ["O", 0.4507, 0.6292, 0.6565], ["N", 0.2829, 0.6315, 0.9577], ["O", 0.8532, 0.72, 0.7249], ["N", 0.4972, 0.4773, 0.8601], ["O", 0.0802, 0.7116, 0.9146], ["O", 0.0957, 0.0139, 0.8581], ["O", 0.6678, 0.0333, 0.7803], ["O", 0.3736, 0.1685, 0.6148], ["N", 0.9406, 0.7624, 0.8754], ["P", 0.5176, 0.1818, 0.6244], ["N", 0.6084, 0.8051, 0.6188], ["Mg", 0.9262, 0.586, 0.9402], ["O", 0.2844, 0.3181, 0.8296], ["Mg", 0.8316, 0.4949, 0.6303], ["O", 0.1602, 0.6157, 0.6541], ["O", 0.5918, 0.8937, 0.6801], ["N", 0.2813, 0.0839, 0.7072], ["Mg", 0.2865, 0.928, 0.8108], ["N", 0.7258, 0.868, 0.7214], ["Mg", 0.4635, 0.3368, 0.9443], ["O", 0.9757, 0.4699, 0.6131], ["P", 0.7273, 0.9018, 0.6891], ["O", 0.1816, 0.7927, 0.6163], ["N", 0.2115, 0.6751, 0.7639], ["P", 0.282, 0.0442, 0.942], ["Mg", 0.6752, 0.3579, 0.8933], ["O", 0.0905, 0.4406, 0.9224], ["O", 0.5424, 0.4132, 0.9081], ["N", 0.4707, 0.7286, 0.7724], ["O", 0.8509, 0.5269, 0.9025], ["O", 0.1821, 0.33, 0.6147], ["P", 0.5215, 0.2141, 0.8354], ["O", 0.4591, 0.5838, 0.9034], ["O", 0.4804, 0.9255, 0.819], ["Mg", 0.2069, 0.1253, 0.8237], ["Mg", 0.8364, 0.0021, 0.9409], ["Mg", 0.5271, 0.4131, 0.737], ["O", 0.6032, 0.2459, 0.8615], ["O", 0.758, 0.5367, 0.6642], ["Mg", 0.8839, 0.6967, 0.6869], ["O", 0.3018, 0.1601, 0.9639], ["N", 0.8472, 0.0716, 0.6857], ["P", 0.8129, 0.7808, 0.9534], ["P", 0.4913, 0.735, 0.8876], ["O", 0.9442, 0.9315, 0.9642], ["Mg", 0.2067, 0.1952, 0.6382], ["Mg", 0.6934, 0.6573, 0.6431], ["P", 0.8528, 0.1963, 0.6632], ["O", 0.3512, 0.3455, 0.7153], ["N", 0.0505, 0.5934, 0.8672], ["N", 0.6484, 0.3263, 0.6151], ["Mg", 0.4058, 0.7129, 0.8215], ["N", 0.4689, 0.563, 0.8112], ["P", 0.0129, 0.8548, 0.8482], ["O", 0.5645, 0.0366, 0.9616], ["Mg", 0.2713, 0.7715, 0.9284], ["P", 0.9047, 0.5074, 0.7882], ["P", 0.4373, 0.4312, 0.8298], ["P", 0.4409, 0.439, 0.8897], ["Mg", 0.6514, 0.3303, 0.6741], ["O", 0.5134, 0.0467, 0.6108], ["N", 0.0766, 0.8516, 0.6762], ["O", 0.9376, 0.5375, 0.8204], ["O", 0.8604, 0.1657, 0.9599], ["P", 0.5862, 0.3166, 0.7892], ["O", 0.4067, 0.7015, 0.8622], ["O", 0.2034, 0.6446, 0.8222], ["N", 0.5304, 0.3526, 0.8193], ["O", 0.8536, 0.6836, 0.6167], ["N", 0.4342, 0.1103, 0.9278], ["P", 0.4566, 0.5724, 0.7777], ["O", 0.0082, 0.2879, 0.6592], ["O", 0.374, 0.8428, 0.6515], ["Mg", 0.6657, 0.8814, 0.7605], ["O", 0.6466, 0.822, 0.8842], ["O", 0.4156, 0.9885, 0.7764], ["P", 0.4697, 0.6606, 0.6259], ["N", 0.3022, 0.4867, 0.7636], ["O", 0.7393, 0.4514, 0.7869], ["O", 0.1491, 0.8637, 0.7448], ["O", 0.8557, 0.8789, 0.7631], ["O", 0.1753, 0.0276, 0.9214], ["O", 0.9077, 0.8504, 0.8274], ["O", 0.7737, 0.1152, 0.6377], ["O", 0.6098, 0.288, 0.9623], ["P", 0.0838, 0.6457, 0.8364], ["O", 0.533, 0.2999, 0.7049], ["P", 0.0063, 0.122, 0.6984], ["Mg", 0.1284, 0.1312, 0.8943], ["O", 0.9401, 0.4092, 0.776], ["O", 0.4917, 0.5396, 0.6138], ["Mg", 0.5776, 0.9677, 0.6419], ["O", 0.294, 0.3226, 0.8967], ["N", 0.1122, 0.8052, 0.8334], ["O", 0.2398, 0.9029, 0.9582], ["O", 0.3715, 0.2784, 0.6661], ["O", 0.0762, 0.0131, 0.615], ["N", 0.4919, 0.2654, 0.7643], ["Mg", 0.0414, 0.8487, 0.6349], ["Mg", 0.9161, 0.2504, 0.9219], ["Mg", 0.3924, 0.7282, 0.684], ["N", 0.8279, 0.6539, 0.9642], ["O", 0.9339, 0.0891, 0.906], ["P", 0.9838, 0.6522, 0.8881], ["O", 0.4411, 0.7866, 0.9122], ["N", 0.5979, 0.1891, 0.8079], ["O", 0.6989, 0.2193, 0.9216], ["Mg", 0.8397, 0.8798, 0.8876], ["O", 0.5221, 0.1511, 0.6545], ["O", 0.012, 0.4974, 0.9643], ["P", 0.3275, 0.6405, 0.7513], ["P", 0.2559, 0.7302, 0.6345], ["P", 0.86, 0.8567, 0.7317], ["O", 0.7921, 0.2773, 0.6766], ["O", 0.5729, 0.5612, 0.7632], ["O", 0.3694, 0.0983, 0.8378]]}, "definitions": "The barrier for holes is the channel's valence edge less the insulator's, and that for electrons is the insulator's conduction edge less the channel's. By our own rule, the glass's valence edge passes over one filled level for every 20 anions, which in oxides usually puts it 0.2 to 0.7 eV under the highest, and with nitrogen can put it further. Its conduction edge passes over up to as many empty levels that are spread over fewer than ten atoms.", "run_times": ["r²SCAN and HSE06 on the channel's crystal (4 atoms): 11 s on 16 vCPUs (Intel Xeon).", "melt, quench and vibrations of the glass with PET-MAD, 6 runs (121 atoms): 2,279 to 2,844 s each on 4 vCPUs (AMD EPYC).", "r²SCAN relaxation of the glass in the DFT code, 5 runs (121 atoms): 239 to 877 s each on 16 vCPUs (Intel Xeon).", "levels of the glass in the DFT code, once with HSE06 and twice with dielectric-dependent PBE0, 5 runs (121 atoms): 383 to 745 s each on 16 vCPUs (Intel Xeon).", "r²SCAN relaxation of the glass in the DFT code, with no result: 961 s on 16 vCPUs (Intel Xeon).", "melt and quench of the insulator on the channel with PET-MAD, 10 runs (307 atoms): 834 to 2,052 s each on 16 vCPUs (AMD EPYC, Intel Xeon).", "r²SCAN relaxation of the stack in the DFT code, 10 runs (397 atoms): 475 to 2,145 s each on 16 vCPUs (Intel Xeon)."]}